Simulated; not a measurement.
{"material": "amorphous SiO₂/largely crystalline HfO₂ with an oxide layer of 75% P and 25% Nd", "family": "dipole layers between amorphous silica and largely crystalline hafnia", "design": {"dopant": "P", "codopant": "Nd", "share": 25}, "added_cations_1e14_per_cm2": {"Nd": 1.81, "P": 5.44}, "method": "Learned potentials made this structure. NEP89 quenched the two films, and PET-MAD relaxed them, and then, with every mass set to 25 u, melted the middle of the stack at 5000 K, held it at 3200 K for 4.5 ps, cooled it to 1400 K in 9 ps and then to 100 K, and relaxed it. r²SCAN in our DFT code at 500 eV (PAW, Γ point, dipole correction) then relaxed it for up to 12 steps, towards 0.12 eV/Å. Atoms tagged 0 stayed where the potentials put them, and those tagged 2 moved as one body. The undoped stacks' and crystalline oxides' values were calculated beforehand in our DFT code, with the same PAW files. A threshold shift is the vacuum step of a blank, which is the same stack with a layer of HfO₂, less this stack's. The learned potential is poor for open 4f shells, so it melted La in place of Nd, and only the DFT relaxation tells the two apart. There Nd is trivalent, with its 4f electrons held in the core, so their levels are left out of the gap. In trials with P alone, no chain of bonds joined the silica to the hafnia in 3 of 16 cells. The shift of such a cell is that of two separate faces with the oxide between them, and not of a bonded gate stack.", "check_against_measurements": "This method missed its check: for six elements, differences between mean shifts were 0.32 V off, where 0.25 was allowed and predicting no change gives 0.44. That supports a large change's direction, and not its size. The other quantities are unchecked. No measured shift was compared for Nd. No measured shift was compared for P.", "limits": "There is no silicon channel, gate metal or fixed charge, and the layer was put at the interface by hand. The potentials have no explicit long-range electrostatics. PET-MAD's energies favour large dipoles more than r²SCAN's do, so it probably exaggerates differences between layers. The slab's free faces can set its gap. The melt's height is fixed by an assumed volume for each oxide, which the added thickness mostly repeats.", "note": "This is one small glass. Its step scatters from glass to glass by 0.6 to 1.2 V, depending on the layer, so only the mean of many is a prediction. A state's shares are as our DFT code divides it among the atoms, and another division would give other shares.", "caution": "Some of these results are doubtful; see the notes after them.", "zero_of_the_shifts": "The blank only adds HfO₂ to HfO₂, which should shift nothing, yet its vacuum step lies 0.26 ± 0.05 V from that of the stack with no layer, for an unknown cause. So the zero of these shifts is unsure by about that much, and those from the blank were mostly more negative than the measured ones.", "threshold_shift_of_all_cells_V": {"mean": -0.706, "standard_error": 0.099, "cells": 126, "mean_from_the_stack_with_no_layer": -0.432}, "r2SCAN": {"vacuum_step_hafnia_less_silica_eV": -3.029, "slab_gap_eV": 2.843, "highest_filled_state_shares": {"O": 0.95, "Si": 0.04, "Hf": 0.0, "P": 0.0, "Nd": 0.0}, "lowest_empty_state_shares": {"O": 0.39, "Si": 0.0, "Hf": 0.61, "P": 0.0, "Nd": 0.0}, "threshold_shift_V": 1.133, "largest_force_left_eV_per_angstrom": 0.43, "dopants": {"Nd": {"effective_coordination_number": 5.31, "oxygen_bond_angstrom": 2.357, "share_of_its_oxygens_on_Si": 0.17, "share_of_its_oxygens_on_Hf": 0.58}, "P": {"effective_coordination_number": 3.93, "oxygen_bond_angstrom": 1.539, "share_of_its_oxygens_on_Si": 0.14, "share_of_its_oxygens_on_Hf": 0.64}}, "Si_O_Si_bridges": 45, "oxygens_on_one_Si": 7, "O_O_bonds": 0}, "structure_from_the_learned_potentials": {"cell_angstrom": [10.5, 10.5, 30.0], "elements": "O O O O Si Si O Si Si Si Si O O Si O O O O Si O O O Si O O O Si Si O Si Si Si Si O O O O Si O O O Si O Si O O O O Si O O O O O O Si Si O Si O O O O O Si O O O O Si O O Hf O O O O O O O O O O O O O O Hf O Hf O Hf O O Hf O O O O O Hf Hf O Hf O O O O O Hf O Hf Hf Hf O Hf O Hf O Hf O O O O O O Hf Hf Hf O Hf O O O Hf Hf Hf O O O O Hf Hf O P O P O O O P O O O O O P O Nd O O P O O O O Nd O O P", "tags": "11100110101111110100100100100100010101110111101110000011010011101010010111211112112221122211221212112121222222211222121212121112221211212112111211111111111111111111111111", "positions_angstrom": [[1.168, 4.617, 11.17], [0.729, 6.787, 9.834], [1.027, 2.015, 17.4], [1.158, 9.436, 7.246], [10.282, 9.322, 8.053], [9.195, 2.842, 14.097], [4.758, 1.494, 12.252], [3.871, 9.848, 6.561], [0.646, 3.227, 11.806], [7.702, 5.45, 6.512], [3.816, 0.23, 9.473], [4.434, 7.026, 10.951], [2.375, 8.54, 10.943], [10.449, 9.317, 13.054], [4.454, 9.193, 12.621], [10.228, 3.624, 13.088], [6.388, 6.367, 6.313], [0.875, 10.468, 12.418], [8.786, 3.986, 8.905], [4.925, 8.612, 6.391], [10.308, 4.483, 8.951], [4.45, 1.598, 8.882], [5.206, 7.167, 7.074], [0.164, 2.014, 10.818], [5.641, 7.363, 8.639], [8.546, 9.056, 5.473], [3.596, 8.007, 11.936], [4.771, 2.083, 7.369], [7.656, 3.997, 5.778], [1.018, 5.232, 9.645], [1.164, 9.407, 5.635], [3.706, 4.853, 7.969], [9.131, 0.048, 5.876], [4.764, 4.967, 9.194], [3.899, 6.18, 7.033], [8.304, 3.858, 10.441], [9.299, 10.493, 7.505], [7.359, 4.701, 11.498], [7.072, 0.114, 11.507], [2.949, 7.103, 13.095], [9.624, 7.906, 7.592], [1.442, 1.083, 11.401], [0.026, 8.075, 12.022], [7.7, 0.241, 13.002], [4.877, 10.118, 10.468], [0.422, 7.996, 5.226], [2.418, 0.647, 10.236], [6.701, 5.87, 10.622], [5.371, 6.333, 9.868], [3.931, 3.467, 7.137], [6.352, 2.299, 7.237], [4.395, 0.877, 6.326], [0.125, 0.099, 5.169], [2.744, 9.601, 5.376], [8.413, 1.684, 13.356], [5.074, 2.963, 12.833], [9.46, 7.758, 5.956], [6.289, 10.47, 13.712], [7.792, 2.586, 6.583], [8.871, 6.288, 5.736], [8.306, 3.94, 14.837], [8.925, 9.702, 13.326], [3.978, 4.113, 12.763], [8.246, 1.367, 5.593], [5.434, 10.457, 12.07], [8.867, 2.793, 7.794], [1.921, 2.346, 12.365], [2.251, 5.004, 8.668], [7.91, 5.144, 8.118], [0.845, 8.182, 10.609], [3.472, 9.816, 8.148], [0.112, 9.291, 9.642], [1.889, 2.364, 19.281], [3.238, 5.958, 21.166], [1.438, 9.468, 24.828], [8.386, 5.951, 21.179], [0.037, 6.002, 18.143], [8.407, 7.849, 19.088], [10.261, 4.045, 16.794], [6.68, 5.97, 24.831], [3.044, 9.51, 21.123], [5.609, 9.524, 20.908], [1.752, 7.718, 23.012], [9.496, 9.473, 24.779], [9.492, 5.977, 24.786], [4.44, 6.247, 16.249], [8.565, 2.562, 21.043], [5.533, 0.72, 24.4], [4.283, 4.228, 22.818], [8.125, 5.974, 23.309], [7.706, 0.497, 19.355], [4.148, 7.868, 20.755], [4.283, 0.72, 22.813], [7.008, 4.222, 23.015], [8.003, 5.91, 14.61], [7.007, 0.722, 23.015], [8.573, 9.372, 21.187], [4.239, 5.98, 24.776], [8.373, 5.716, 16.759], [0.739, 4.0, 19.676], [5.537, 4.222, 24.403], [4.378, 0.616, 20.656], [7.007, 7.722, 23.018], [4.405, 3.986, 20.707], [1.756, 0.72, 23.011], [9.535, 0.722, 22.825], [9.494, 2.472, 24.78], [6.682, 9.472, 24.831], [1.753, 4.224, 23.006], [2.871, 9.47, 23.295], [4.24, 9.473, 24.768], [9.332, 0.691, 20.552], [3.856, 10.25, 17.176], [0.29, 0.72, 24.406], [9.534, 4.224, 22.826], [5.532, 7.721, 24.404], [0.623, 1.442, 20.382], [0.291, 4.221, 24.407], [10.236, 10.122, 18.772], [0.288, 7.719, 24.409], [10.38, 8.468, 16.896], [1.437, 5.967, 24.829], [5.413, 10.038, 18.294], [1.437, 2.474, 24.822], [5.531, 2.28, 20.512], [3.053, 2.444, 21.122], [5.012, 6.09, 18.288], [2.873, 5.972, 23.298], [8.123, 9.472, 23.307], [4.24, 2.473, 24.767], [9.587, 4.357, 20.77], [6.681, 2.472, 24.827], [6.434, 3.574, 12.173], [5.437, 3.269, 16.932], [8.125, 2.472, 23.306], [9.519, 7.578, 20.641], [2.872, 2.473, 23.293], [5.766, 7.297, 19.772], [5.797, 4.658, 19.43], [9.535, 7.719, 22.825], [0.419, 6.066, 20.972], [1.714, 5.852, 19.472], [6.903, 9.106, 19.35], [4.282, 7.72, 22.815], [0.631, 9.068, 18.197], [3.155, 4.301, 19.096], [5.36, 7.472, 15.963], [8.721, 4.396, 18.817], [0.641, 8.969, 14.536], [8.974, 1.972, 17.412], [4.539, 2.808, 15.773], [5.407, 2.799, 14.488], [4.13, 1.321, 16.061], [4.558, 8.768, 15.856], [8.079, 5.54, 12.7], [6.326, 7.093, 14.827], [0.297, 7.788, 15.497], [1.38, 6.796, 15.68], [2.482, 5.176, 13.96], [1.99, 9.479, 17.642], [10.234, 2.146, 15.237], [10.223, 2.449, 16.756], [0.804, 8.013, 19.337], [6.174, 7.516, 17.308], [9.52, 7.188, 14.882], [3.355, 7.071, 18.908], [6.943, 2.607, 18.592], [3.294, 3.642, 15.629], [3.362, 0.99, 18.891], [9.425, 5.114, 17.636]]}, "structure_after_r2SCAN": {"cell_angstrom": [10.5, 10.5, 30.0], "elements": "O O O O Si Si O Si Si Si Si O O Si O O O O Si O O O Si O O O Si Si O Si Si Si Si O O O O Si O O O Si O Si O O O O Si O O O O O O Si Si O Si O O O O O Si O O O O Si O O Hf O O O O O O O O O O O O O O Hf O Hf O Hf O O Hf O O O O O Hf Hf O Hf O O O O O Hf O Hf Hf Hf O Hf O Hf O Hf O O O O O O Hf Hf Hf O Hf O O O Hf Hf Hf O O O O Hf Hf O P O P O O O P O O O O O P O Nd O O P O O O O Nd O O P", "tags": "11100110101111110100100100100100010101110111101110000011010011101010010111211112112221122211221212112121222222211222121212121112221211212112111211111111111111111111111111", "positions_angstrom": [[1.285, 4.556, 11.18], [0.737, 6.751, 9.847], [0.752, 1.427, 17.072], [1.158, 9.436, 7.246], [10.282, 9.322, 8.053], [9.153, 2.631, 13.793], [4.866, 1.456, 12.116], [3.871, 9.848, 6.561], [0.766, 3.152, 11.778], [7.702, 5.45, 6.512], [3.82, 0.218, 9.455], [4.394, 7.011, 10.93], [2.324, 8.512, 11.007], [10.414, 9.216, 13.054], [4.443, 9.167, 12.617], [10.306, 3.511, 13.039], [6.388, 6.367, 6.313], [0.839, 10.393, 12.456], [8.786, 3.986, 8.905], [4.925, 8.612, 6.391], [10.302, 4.448, 9.058], [4.45, 1.598, 8.882], [5.206, 7.167, 7.074], [0.227, 1.962, 10.799], [5.641, 7.363, 8.639], [8.546, 9.056, 5.473], [3.576, 7.978, 11.938], [4.771, 2.083, 7.369], [7.656, 3.997, 5.778], [1.047, 5.204, 9.672], [1.164, 9.407, 5.635], [3.706, 4.853, 7.969], [9.131, 0.048, 5.876], [4.765, 4.963, 9.194], [3.899, 6.18, 7.033], [8.198, 3.754, 10.379], [9.299, 10.493, 7.505], [7.36, 4.674, 11.422], [7.071, -0.272, 11.457], [2.981, 7.071, 13.117], [9.624, 7.906, 7.592], [1.443, 0.976, 11.406], [-0.065, 8.02, 11.98], [7.706, 0.091, 12.901], [4.852, 10.053, 10.434], [0.422, 7.996, 5.226], [2.418, 0.568, 10.234], [6.675, 5.882, 10.64], [5.356, 6.337, 9.857], [3.931, 3.467, 7.137], [6.352, 2.299, 7.237], [4.395, 0.877, 6.326], [0.125, 0.099, 5.169], [2.744, 9.601, 5.376], [8.434, 1.573, 12.876], [5.092, 2.899, 12.772], [9.46, 7.758, 5.956], [6.31, 10.522, 13.674], [7.792, 2.586, 6.583], [8.871, 6.288, 5.736], [8.216, 3.68, 14.533], [8.919, 9.626, 13.446], [3.954, 4.002, 12.737], [8.246, 1.367, 5.593], [5.448, 10.363, 12.0], [8.867, 2.793, 7.794], [1.983, 2.218, 12.368], [2.251, 5.004, 8.668], [7.91, 5.144, 8.118], [0.814, 8.15, 10.602], [3.472, 9.816, 8.148], [0.116, 9.278, 9.647], [1.562, 1.692, 19.02], [3.016, 5.155, 20.771], [1.206, 8.627, 24.423], [8.237, 5.091, 20.798], [-0.302, 5.489, 17.91], [8.282, 7.183, 18.711], [9.984, 3.538, 16.507], [6.449, 5.129, 24.426], [2.866, 8.649, 20.694], [5.446, 8.69, 20.582], [1.521, 6.877, 22.606], [9.264, 8.632, 24.374], [9.26, 5.136, 24.381], [4.401, 5.949, 15.789], [8.089, 1.788, 20.639], [5.301, -0.12, 23.995], [4.051, 3.387, 22.413], [7.893, 5.133, 22.904], [7.589, -0.264, 18.923], [4.025, 7.023, 20.346], [4.051, -0.12, 22.408], [6.777, 3.382, 22.61], [7.966, 5.657, 14.414], [6.776, -0.119, 22.61], [8.363, 8.577, 20.8], [4.007, 5.139, 24.371], [8.057, 5.217, 16.565], [0.461, 3.391, 18.966], [5.305, 3.381, 23.998], [4.16, -0.228, 20.195], [6.775, 6.881, 22.613], [4.157, 3.18, 20.322], [1.524, -0.12, 22.606], [9.303, -0.119, 22.42], [9.263, 1.631, 24.375], [6.45, 8.631, 24.426], [1.522, 3.383, 22.601], [2.639, 8.629, 22.89], [4.008, 8.632, 24.363], [9.071, -0.044, 20.217], [3.733, 9.916, 16.884], [0.058, -0.121, 24.001], [9.302, 3.383, 22.421], [5.301, 6.88, 23.999], [0.017, 1.434, 20.296], [0.059, 3.38, 24.002], [10.557, 9.664, 18.82], [0.056, 6.878, 24.004], [10.305, 8.152, 16.821], [1.205, 5.126, 24.424], [5.053, 9.535, 18.232], [1.206, 1.633, 24.417], [5.254, 1.464, 20.056], [2.787, 1.572, 20.78], [5.084, 5.364, 17.814], [2.642, 5.131, 22.893], [7.891, 8.631, 22.902], [4.008, 1.632, 24.362], [9.49, 3.406, 20.36], [6.45, 1.631, 24.422], [6.439, 3.642, 12.247], [5.396, 3.409, 16.812], [7.893, 1.631, 22.901], [9.325, 6.703, 20.263], [2.64, 1.632, 22.888], [5.696, 6.51, 19.416], [5.572, 3.962, 19.232], [9.304, 6.878, 22.42], [0.271, 5.205, 20.596], [1.542, 5.095, 19.068], [6.717, 8.343, 18.97], [4.05, 6.879, 22.41], [0.72, 8.5, 18.082], [2.85, 3.35, 18.81], [5.312, 7.204, 15.675], [8.436, 3.737, 18.515], [0.613, 8.702, 14.502], [8.709, 1.422, 17.08], [4.522, 2.692, 15.722], [5.368, 2.663, 14.445], [4.384, 1.214, 16.237], [4.533, 8.508, 15.6], [8.263, 5.474, 12.527], [6.337, 6.914, 14.577], [0.242, 7.497, 15.411], [1.305, 6.484, 15.617], [2.616, 5.157, 14.011], [2.073, 8.758, 17.442], [10.006, 1.701, 14.924], [9.962, 1.932, 16.446], [0.761, 7.329, 19.1], [6.042, 7.168, 17.067], [9.458, 6.898, 14.841], [3.339, 6.108, 18.482], [6.765, 1.952, 18.374], [3.193, 3.373, 15.602], [2.971, 0.333, 18.561], [9.127, 4.558, 17.388]]}, "notes_on_the_results": {"known_limit": "Where our DFT code holds a lanthanide's 4f shell in the core, it uses pslibrary's PAW files with an added f projector. That projector was set by agreement with VASP, so a repeat in VASP isn't wholly independent. "}, "run_times": ["melt and quench of 2 cells with the learned potential PET-MAD, 64 runs (170 atoms): 2,519 to 5,143 s each on 4 vCPUs (AMD EPYC, Intel Xeon).", "r²SCAN relaxation in our DFT code, 127 runs (170 atoms): 147 to 1,183 s each on 16 vCPUs (AMD EPYC, Intel Xeon).", "HSE06 single point in our DFT code, 4 runs (170 atoms): 701 to 963 s each on 16 vCPUs (Intel Xeon).", "r²SCAN relaxation in our DFT code (170 atoms): 905 s on 16 vCPUs (Intel Xeon)."]}